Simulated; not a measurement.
{"material": "amorphous SiO₂/largely crystalline HfO₂ with an oxide layer of Th, at 3.6×10¹⁴ cations/cm²", "family": "thinner and thicker dipole layers between amorphous silica and largely crystalline hafnia", "design": {"dopant": "Th", "codopant": null, "share": 50, "cations": 4}, "added_cations_1e14_per_cm2": {"Th": 3.63}, "method": "Learned potentials made this structure. NEP89 quenched the two films, and PET-MAD relaxed them, and then, with every mass set to 25 u, melted the middle of the stack at 5000 K, held it at 3200 K for 4.5 ps, cooled it to 1400 K in 9 ps and then to 100 K, and relaxed it. r²SCAN at 500 eV (PAW, Γ point, dipole correction) then relaxed it for up to 12 steps, towards 0.12 eV/Å. Atoms tagged 0 stayed where the potentials put them, and those tagged 2 moved as one body. The undoped stacks' and crystalline oxides' values were calculated beforehand in the DFT code, with the same PAW files. A threshold shift is the vacuum step of a blank, which is the same stack with a layer of HfO₂, less this stack's. The blank's layer has as many cations as this one. What HSE06 adds to the blank is taken from a blank with eight. No cell was tested for whether bonds still join the silica to the hafnia.", "check_against_measurements": "At this dose the method failed its check. With La, Al and Y, mean shifts from the blank were 0.165 V off, where predicting no shift gives 0.166, though the three came out in the measured order. From the stack with no layer, which wasn't the check's zero, they were 0.05 V off. The measured values were interpolated or scaled from other doses, and the other elements and quantities are unchecked at this one. No measured shift was compared for Th.", "limits": "There is no silicon channel, gate metal or fixed charge, and the layer was put at the interface by hand. The potentials have no explicit long-range electrostatics. PET-MAD's energies favour large dipoles more than r²SCAN's do, so it probably exaggerates differences between layers. The slab's free faces can set its gap. The melt's height is fixed by an assumed volume for each oxide, which the added thickness mostly repeats.", "note": "This is one small glass. Its step scatters from glass to glass by 0.6 to 1.2 V, depending on the layer, so only the mean of many is a prediction. A state's shares are as the DFT code divides it among the atoms, and another division would give other shares.", "zero_of_the_shifts": "The blank only adds HfO₂ to HfO₂, which should shift nothing, yet its vacuum step lies 0.21 ± 0.05 V from that of the stack with no layer, for an unknown cause. So the zero of these shifts is unsure by about that much, and those from the blank were mostly more negative than the measured ones.", "threshold_shift_of_all_cells_V": {"mean": -0.391, "standard_error": 0.071, "cells": 128, "mean_from_the_stack_with_no_layer": -0.178}, "r2SCAN": {"vacuum_step_hafnia_less_silica_eV": 0.244, "slab_gap_eV": 4.028, "highest_filled_state_shares": {"O": 0.96, "Si": 0.0, "Hf": 0.04, "Th": 0.0}, "lowest_empty_state_shares": {"O": 0.65, "Si": 0.34, "Hf": 0.0, "Th": 0.0}, "threshold_shift_V": -1.466, "largest_force_left_eV_per_angstrom": 0.08, "dopants": {"Th": {"effective_coordination_number": 5.31, "oxygen_bond_angstrom": 2.299, "share_of_its_oxygens_on_Si": 0.55, "share_of_its_oxygens_on_Hf": 0.5}}, "Si_O_Si_bridges": 39, "oxygens_on_one_Si": 17, "O_O_bonds": 0}, "structure_from_the_learned_potentials": {"cell_angstrom": [10.5, 10.5, 28.0], "elements": "O O Si O Si O Si O O O O Si O Si O O Si O O O O O O Si O O O O Si O O O Si Si Si O O Si O O Si O Si O O Si Si O O Si O Si Si O Si Si O O O O O O O O O O O Si O O Si Si Hf O O Hf O Hf Hf O O O O O O Hf O Hf O O O O O Hf Hf O Hf Hf O O Hf Hf O O Hf Hf Hf O O Hf O Hf O O O O O O Hf Hf O O O Hf O Hf O O O O O O O O O O O O Hf O O O Hf Hf O Th O Th Th Th O O O O O O", "tags": "111000110001001010101111110011110111101001001100010100001011100110110101222222112212222211212222122111211211212111222212121211211121111121121121111111111111", "positions_angstrom": [[7.588, 3.063, 10.227], [3.572, 5.916, 9.568], [1.038, 7.423, 11.238], [10.055, 2.446, 8.888], [4.059, 4.326, 5.938], [10.076, 6.903, 7.73], [4.93, 6.354, 10.412], [8.494, 1.575, 12.194], [9.13, 8.247, 5.851], [6.52, 6.773, 7.693], [8.006, 0.011, 5.783], [5.082, 0.34, 11.501], [5.602, 4.932, 5.872], [1.937, 6.441, 5.63], [1.422, 7.487, 9.608], [5.473, 0.71, 6.52], [9.49, 4.538, 15.171], [7.048, 4.171, 7.925], [0.124, 4.903, 14.124], [9.766, 10.467, 7.636], [9.048, 0.333, 10.046], [5.488, 7.735, 9.738], [4.083, 0.625, 10.223], [3.611, 1.846, 9.304], [4.942, 2.866, 9.207], [9.949, 7.199, 11.265], [3.003, 5.303, 5.092], [2.064, 6.485, 7.255], [8.136, 0.208, 11.373], [3.972, 2.094, 16.834], [1.248, 4.568, 8.983], [4.412, 9.754, 12.436], [3.913, 1.186, 6.364], [8.49, 7.834, 11.311], [6.37, 3.735, 9.377], [6.584, 0.04, 10.942], [1.49, 8.713, 12.055], [9.46, 9.825, 6.146], [8.954, 2.984, 15.272], [7.665, 1.368, 7.978], [1.809, 9.397, 5.888], [8.069, 7.94, 9.719], [6.841, 5.403, 6.87], [6.835, 9.361, 7.897], [8.57, 9.306, 12.052], [0.684, 3.187, 9.79], [6.793, 7.977, 8.752], [0.389, 10.054, 5.362], [3.007, 0.001, 5.655], [4.413, 2.402, 13.48], [3.948, 2.685, 5.646], [2.646, 5.211, 8.528], [1.074, 7.456, 8.091], [0.328, 6.162, 5.325], [9.141, 1.09, 8.652], [9.542, 6.713, 6.203], [3.955, 3.867, 12.989], [3.537, 4.511, 7.419], [4.664, 6.381, 11.974], [6.521, 1.415, 16.977], [1.702, 6.053, 11.727], [3.166, 1.264, 7.81], [1.465, 8.93, 7.45], [10.228, 3.431, 11.112], [5.307, 1.757, 12.285], [2.218, 7.992, 5.126], [3.065, 7.404, 14.311], [8.609, 3.1, 11.546], [8.254, 5.712, 6.09], [2.173, 2.456, 9.917], [6.946, 0.243, 7.026], [1.034, 10.134, 17.089], [9.846, 8.812, 22.471], [2.842, 2.315, 20.902], [8.091, 4.719, 22.897], [8.094, 0.904, 21.382], [9.84, 2.317, 20.899], [4.593, 0.904, 21.385], [2.727, 2.139, 18.672], [6.293, 9.32, 17.04], [2.842, 7.562, 20.885], [1.094, 9.956, 22.902], [8.024, 8.898, 19.033], [8.097, 9.961, 22.903], [9.844, 5.035, 21.083], [6.344, 8.813, 22.475], [6.342, 10.289, 21.093], [1.096, 6.15, 21.365], [10.192, 0.571, 17.284], [3.268, 4.129, 18.273], [4.59, 9.96, 22.908], [1.137, 6.363, 19.114], [9.849, 7.563, 20.883], [2.844, 3.568, 22.483], [6.343, 3.571, 22.478], [8.092, 2.275, 22.854], [4.657, 0.136, 17.178], [9.842, 3.569, 22.481], [9.845, 10.289, 21.087], [1.086, 9.631, 15.562], [4.484, 7.418, 15.701], [4.326, 3.993, 16.533], [4.595, 2.273, 22.859], [2.379, 4.398, 15.817], [6.183, 8.014, 18.765], [1.094, 0.904, 21.381], [7.901, 5.348, 17.427], [5.573, 2.775, 14.657], [1.094, 7.514, 22.841], [9.63, 7.894, 18.791], [1.094, 4.713, 22.899], [1.472, 5.018, 17.508], [8.043, 5.395, 15.247], [6.372, 6.799, 17.166], [6.344, 5.036, 21.077], [8.097, 7.52, 22.836], [6.339, 2.315, 20.898], [2.846, 5.033, 21.085], [2.866, 7.707, 18.812], [8.094, 6.153, 21.363], [8.214, 6.267, 19.196], [4.595, 4.717, 22.899], [10.032, 4.945, 16.71], [2.844, 8.811, 22.473], [0.927, 3.245, 18.233], [7.332, 1.882, 15.204], [1.09, 2.27, 22.856], [4.575, 6.66, 19.311], [1.093, 1.097, 19.403], [7.985, 4.075, 12.632], [6.346, 7.566, 20.884], [2.984, 6.74, 17.087], [6.126, 4.128, 17.556], [8.402, 3.48, 18.339], [8.066, 1.149, 19.299], [3.224, 1.441, 13.933], [4.597, 7.519, 22.836], [6.155, 7.599, 14.534], [6.624, 2.439, 18.735], [2.844, 10.287, 21.089], [0.949, 8.861, 18.199], [4.687, 1.325, 19.154], [4.594, 6.152, 21.364], [9.866, 1.97, 18.699], [4.745, 5.442, 15.126], [2.596, 9.698, 13.784], [9.095, 7.369, 16.952], [6.339, 5.496, 13.302], [2.347, 5.315, 13.643], [7.792, 8.588, 15.582], [2.481, 0.35, 17.486], [5.978, 5.107, 10.158], [7.668, 0.085, 14.671], [4.353, 9.104, 18.581], [4.078, 9.471, 15.646], [7.512, 6.928, 12.166]]}, "structure_after_r2SCAN": {"cell_angstrom": [10.5, 10.5, 28.0], "elements": "O O Si O Si O Si O O O O Si O Si O O Si O O O O O O Si O O O O Si O O O Si Si Si O O Si O O Si O Si O O Si Si O O Si O Si Si O Si Si O O O O O O O O O O O Si O O Si Si Hf O O Hf O Hf Hf O O O O O O Hf O Hf O O O O O Hf Hf O Hf Hf O O Hf Hf O O Hf Hf Hf O O Hf O Hf O O O O O O Hf Hf O O O Hf O Hf O O O O O O O O O O O O Hf O O O Hf Hf O Th O Th Th Th O O O O O O", "tags": "111000110001001010101111110011110111101001001100010100001011100110110101222222112212222211212222122111211211212111222212121211211121111121121121111111111111", "positions_angstrom": [[7.613, 3.051, 10.218], [3.614, 5.924, 9.545], [1.088, 7.377, 11.235], [10.055, 2.446, 8.888], [4.059, 4.326, 5.938], [10.076, 6.903, 7.73], [4.953, 6.346, 10.431], [8.516, 1.529, 12.17], [9.13, 8.247, 5.851], [6.52, 6.773, 7.693], [8.006, 0.011, 5.783], [5.144, 0.308, 11.464], [5.602, 4.932, 5.872], [1.937, 6.441, 5.63], [1.456, 7.476, 9.596], [5.473, 0.71, 6.52], [9.662, 4.558, 15.134], [7.048, 4.171, 7.925], [0.288, 4.929, 14.079], [9.766, 10.467, 7.636], [9.087, 0.311, 10.029], [5.512, 7.728, 9.753], [4.136, 0.608, 10.192], [3.636, 1.835, 9.302], [4.962, 2.86, 9.186], [9.993, 7.149, 11.215], [3.003, 5.303, 5.092], [2.064, 6.485, 7.255], [8.171, 0.16, 11.351], [4.161, 2.165, 16.814], [1.269, 4.543, 8.974], [4.481, 9.717, 12.392], [3.913, 1.186, 6.364], [8.542, 7.799, 11.248], [6.386, 3.727, 9.38], [6.633, -0.023, 10.885], [1.517, 8.67, 12.058], [9.46, 9.825, 6.146], [9.126, 3.004, 15.242], [7.665, 1.368, 7.978], [1.809, 9.397, 5.888], [8.112, 7.945, 9.662], [6.841, 5.403, 6.87], [6.835, 9.361, 7.897], [8.641, 9.262, 12.01], [0.705, 3.168, 9.788], [6.793, 7.977, 8.752], [0.389, 10.054, 5.362], [3.007, 0.001, 5.655], [4.566, 2.396, 13.448], [3.948, 2.685, 5.646], [2.659, 5.22, 8.536], [1.074, 7.456, 8.091], [0.328, 6.162, 5.325], [9.141, 1.09, 8.652], [9.542, 6.713, 6.203], [4.106, 3.864, 12.968], [3.537, 4.511, 7.419], [4.686, 6.356, 11.991], [6.706, 1.448, 16.934], [1.758, 6.002, 11.685], [3.166, 1.264, 7.81], [1.465, 8.93, 7.45], [10.25, 3.38, 11.109], [5.41, 1.726, 12.226], [2.218, 7.992, 5.126], [3.181, 7.46, 14.312], [8.635, 3.061, 11.539], [8.254, 5.712, 6.09], [2.196, 2.438, 9.918], [6.946, 0.243, 7.026], [1.225, 10.176, 17.091], [10.061, 8.869, 22.443], [3.058, 2.371, 20.874], [8.306, 4.775, 22.87], [8.31, 0.961, 21.355], [10.056, 2.374, 20.871], [4.808, 0.961, 21.358], [2.93, 2.191, 18.65], [6.432, 9.33, 16.96], [3.058, 7.619, 20.858], [1.309, 10.013, 22.875], [8.216, 8.935, 18.96], [8.312, 10.018, 22.876], [10.06, 5.092, 21.055], [6.56, 8.87, 22.447], [6.558, 10.346, 21.066], [1.311, 6.207, 21.338], [10.387, 0.603, 17.299], [3.449, 4.19, 18.259], [4.806, 10.017, 22.88], [1.342, 6.407, 19.084], [10.064, 7.62, 20.855], [3.06, 3.625, 22.456], [6.559, 3.628, 22.451], [8.307, 2.332, 22.827], [4.824, 0.179, 17.126], [10.058, 3.626, 22.453], [10.061, 10.346, 21.059], [1.239, 9.651, 15.568], [4.63, 7.501, 15.669], [4.505, 4.063, 16.542], [4.811, 2.33, 22.831], [2.552, 4.466, 15.798], [6.37, 8.065, 18.72], [1.31, 0.96, 21.353], [8.115, 5.374, 17.417], [5.755, 2.765, 14.589], [1.309, 7.571, 22.814], [9.831, 7.939, 18.769], [1.31, 4.769, 22.871], [1.643, 5.052, 17.485], [8.229, 5.438, 15.199], [6.621, 6.846, 17.134], [6.559, 5.093, 21.05], [8.312, 7.577, 22.809], [6.555, 2.372, 20.871], [3.061, 5.09, 21.057], [3.07, 7.744, 18.793], [8.31, 6.21, 21.336], [8.45, 6.297, 19.175], [4.811, 4.774, 22.872], [10.213, 4.954, 16.667], [3.059, 8.868, 22.446], [1.126, 3.286, 18.203], [7.512, 1.883, 15.161], [1.305, 2.326, 22.828], [4.797, 6.718, 19.282], [1.307, 1.148, 19.379], [8.053, 4.027, 12.647], [6.561, 7.623, 20.857], [3.215, 6.779, 17.067], [6.32, 4.164, 17.534], [8.596, 3.52, 18.322], [8.27, 1.2, 19.27], [3.373, 1.439, 13.903], [4.813, 7.576, 22.809], [6.296, 7.609, 14.493], [6.822, 2.466, 18.7], [3.059, 10.344, 21.062], [1.174, 8.906, 18.196], [4.89, 1.363, 19.124], [4.81, 6.209, 21.336], [10.07, 2.023, 18.689], [4.889, 5.496, 15.102], [2.684, 9.717, 13.77], [9.337, 7.382, 16.933], [6.43, 5.499, 13.318], [2.524, 5.366, 13.627], [7.972, 8.541, 15.555], [2.667, 0.412, 17.446], [5.995, 5.097, 10.155], [7.864, 0.087, 14.675], [4.522, 9.149, 18.528], [4.212, 9.535, 15.585], [7.539, 6.888, 12.057]]}, "run_times": ["melt and quench of 2 cells with the learned potential PET-MAD, 64 runs (156 atoms): 2,173 to 4,870 s each on 4 vCPUs (AMD EPYC, Intel Xeon).", "r²SCAN relaxation, 128 runs (156 atoms): 116 to 802 s each on 16 vCPUs (AMD EPYC, Intel Xeon).", "HSE06 single point, 4 runs (156 atoms): 356 to 681 s each on 16 vCPUs (AMD EPYC, Intel Xeon)."]}